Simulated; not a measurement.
{"formula": "BiPd2F8", "space_group": "C2/m", "property": "plasma frequency and Fermi velocity", "method": {"name": "r²SCAN+rVV10", "program": "The DFT code and BoltzTraP2 26.3.1", "known_error": "In our tests on 28 metals, its plasma frequencies missed the measured ones by 13% in the median and were mostly too high, most of all in the magnets Fe and FeSn, at 1.7 and 2.6 times the measured."}, "notes": ["BoltzTraP2 interpolated the bands from 1025 irreducible k-points. The sums over the Fermi surface are at 300 K, without spin–orbit coupling. The plasma frequency is Drude's, unscreened. All electrons are taken to have one mean free path λ, which isn't calculated. Correlations that make electrons heavier are left out.", "These are the figures of the magnetic order that is given, and can change much with that order.", "The remaining notes are on the crystal's structure and ground state.", "Without a U, r²SCAN+rVV10 can turn an insulating oxide or halide with moments into a metal.", "r²SCAN+rVV10 can give a metal moments that are too large, or that the real one lacks, and can choose the wrong order."], "caution": "Some of these results are doubtful; see the notes after them.", "structure": {"cell": {"a": 9.106, "b": 7.299, "c": 4.884, "beta": 102.49}, "sites": [["Bi", "2a", 0, 0, 0], ["Pd", "4i", 0.3781, 0, 0.7289], ["F", "4i", 0.1596, 0, 0.7095], ["F", "4i", 0.4038, 0, 0.2455], ["F", "8j", 0.1245, 0.23, 0.2613]], "relaxed_in": "r²SCAN+rVV10", "starting_structure": "a calculated one from the Alexandria database"}, "values": {"plasma_frequency_eV": 1.8, "rms_fermi_velocity_1e5_m_per_s": 4.15, "resistivity_times_mean_free_path_1e-16_ohm_m2": 62.7, "lowest_plasma_frequency_eV": 0.09, "highest_plasma_frequency_eV": 3.11, "resistivity_times_mean_free_path_along_best_axis_1e-16_ohm_m2": 21.0, "resistivity_times_mean_free_path_along_worst_axis_1e-16_ohm_m2": null}, "ground_state": {"method": "r²SCAN+rVV10", "program": "dft", "energy_above_hull_meV_per_atom": 118, "magnetic_order": "antiferromagnetic"}, "notes_on_the_results": {"notes": ["The plasma frequency is 3.11 eV along c, 0.13 along b and 0.09 normal to the bc plane, with a root mean square of 1.80. On their own k-mesh, these sums have 0.10 states per eV and atom at the Fermi level.", "The resistivity times λ is 21.0 × 10⁻¹⁶ Ω m² along c, 12000 along b and 23000 normal to the bc plane, with a harmonic mean of 62.7. A product of over 999 isn't given as a value, since it is only rough, and the k-mesh's noise can make it far too low.", "A plasma frequency under 0.2 eV may be mostly the k-mesh's noise.", "Its free electrons move almost only along one direction. Such a metal often opens a gap by a Peierls distortion, which needs a larger cell or less symmetry than the relaxation allows."]}, "run_times": {"this_property": ["r²SCAN+rVV10 single point with band energies, 6 runs (11 atoms, 600 k-points, spin-polarised): from 48 s (bands at 139 k-points) to 71 s (bands at 398 k-points) on 16 vCPUs (AMD EPYC), summing to 5.5 min.", "BoltzTraP2, band interpolation and Boltzmann transport, 3 runs (11 atoms, 6 bands): from 4 s (139 irreducible k-points) to 9 s (1,025 irreducible k-points) on 4 vCPUs (AMD EPYC), summing to 18 s.", "Together these used 89 vCPU-minutes."]}}